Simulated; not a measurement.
{"formula": "ZrRh3", "space_group": "Pm-3m", "property": "the elastic constants, and the bulk, shear and Young's moduli", "method": {"name": "small strains, starting from the crystal as relaxed in r²SCAN+D3", "program": "our DFT code", "run_in": "r²SCAN+D3", "as_run": ["Our DFT code strained the relaxed crystal, in r²SCAN+D3."], "in_general": "The cell is strained slightly along each independent direction, its atoms are relaxed, and the elastic constants are read from the stresses, in the ground state's own method and magnetic order. The moduli are Hill's means for a dense polycrystal at 0 K. They say how a perfect crystal gives at first, and nothing of when it yields or breaks. Our DFT code, VASP or ABINIT gives the forces and stresses, and our own scripts fit the constants to them. Outside our DFT code they also relax the atoms, and they correct VASP's stress for its cutoff."}, "notes": ["Our DFT code strained the relaxed crystal, in r²SCAN+D3."], "values": {"bulk_modulus_in_GPa": 239, "shear_modulus_in_GPa": 126, "Young's_modulus_in_GPa": 322}, "structure": {"cell": {"a": 3.911}, "sites": [["Zr", "1a", 0, 0, 0], ["Rh", "3c", 0, 0.5, 0.5]], "relaxed_in": "r²SCAN+D3", "starting_structure": "a measured one from the Crystallography Open Database"}, "notes_on_the_results": {"notes": ["Elastic constants in GPa (atoms relaxed under strains of about 2%): C₁₁ = 358, C₁₂ = 179, C₄₄ = 159.", "A polycrystal, by Hill's mean: bulk modulus 239 GPa, shear modulus 126 GPa, Young's modulus 322 GPa, Poisson's ratio 0.28."]}, "run_times": {"this_calculation": ["Our DFT code, r²SCAN+D3 relaxation in a fixed cell for the elastic constants, 2 runs (4 atoms, 19×19×19 k-mesh, 1 step): 12 s each on 16 vCPUs (AMD EPYC)."]}}